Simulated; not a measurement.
{"property": "adsorption energy", "adsorbate": "BuSH", "adsorbate_name": "butanethiol", "adsorbate_formula": "C4H10S", "surface": "Ir(111), with a quarter layer of O in fcc hollows (2×2)", "series": ["Adsorption of H2S and the thiols, RSH, on Ir(111), with a quarter layer of O in fcc hollows (2×2), changing the group R", "Adsorption of BuSH on metals with adsorbed O, changing the metal, with its usual cover of O"], "definition": "The energy of the slab with one adsorbate, less those of the relaxed clean slab and the free adsorbate, so that a negative one means binding. It has no zero-point, thermal or spin–orbit term.", "method": "Plane-wave PAW DFT, with a dipole correction and Gaussian smearing of 0.2 eV, extrapolated to none. r²SCAN+rVV10 relaxed the slabs at a cutoff of 570 eV with a shifted 2×2 mesh, and their energies are single points with a shifted 3×3 mesh. rev-vdW-DF2 and vdW-DF2 each relaxed the lowest structure and its references again, with no search of its own (so a looser form may be lower in it) and with the slab scaled to its own lattice, at 510 eV (570 for vdW-DF2). The free adsorbate is in a box, at Γ with 0.01 eV of smearing, relaxed from a conformer that the learned potential OrbMol chose. The DFT code's cutoffs are the middle of a smooth edge, and its single points have its search for lower electronic states. The slab's runs have no spin.", "slab": "The slab was cut from the bulk crystal, with 4 atomic layers. The lowest 2 are held at the bulk's places. Its cell has 64 Ir and 4 O, and one adsorbate on one side, which is 0.98 per nm².", "search": "The learned potential PET-MAD with D3 and another learned potential proposed poses from 240 starts and 48 further moves. DFT took a few steps in 10 trials, and went on to relax 4. The search was for the whole molecule, and didn't look for its reactions, whose products may lie much lower. Starts were put in contact, so a barrier may lie between the gas and a structure here.", "known_errors": "This sort of face wasn't checked against measurements. On others r²SCAN+rVV10 mostly bound small adsorbates too strongly, with mean errors of 23% for atoms, radicals and CO on bare metals, 31% for other molecules there and 41% on bare conducting compounds. Against the RPA on its own structures, on Cu, Ru, Mo and TiN, r²SCAN+rVV10 bound molecules more strongly by 0.42 eV on average (44%, in 38 cases), and atoms and radicals by 0.45 eV (12%, in 17). rev-vdW-DF2 did so by 21% and 13%. In 70 random cases, two searches that were at least as thorough as this one differed by over 0.05 eV in five (by up to 1.2 eV, or about 50%), and in a sixth only one of them found a minimum with the molecule whole. So a lower structure is missed in a few per cent or more. In 25 cases, 1.3 to 2 times the area moved the energy by 0.02 eV on average (1%), and 0.19 at most. On ten metallic faces two more held layers moved CO's and O's energies by 0.06 eV on average (2%), and by 0.13 at most. ", "adsorption_energy_eV": {"r²SCAN+rVV10": -2.05, "rev-vdW-DF2": -1.79, "vdW-DF2": -1.27}, "agreement": "The 3 functionals agree on the sign. They span 0.78 eV, or 38% of r²SCAN+rVV10's value.", "log10_of_the_desorption_rate_per_s": {"about": "Only an estimate, which takes the binding energy for the barrier. Its prefactor of 1e16 per second is assumed, and could be off by two or three powers of ten. Each 0.1 eV of error in the energy is about another, and r²SCAN+rVV10 mostly binds too strongly, so the true rate is probably higher, and may lie outside the range. A reaction may come first.", "150 °C": {"r²SCAN+rVV10": -8, "range_over_the_functionals": [-8, 1]}, "300 °C": {"r²SCAN+rVV10": -2, "range_over_the_functionals": [-2, 5]}}, "in_r²SCAN+rVV10": {"geometry": {"about": "A bond here is a distance within 0.4 Å of the sum of two covalent radii, or 0.3 Å with H.", "binding": "Its S is bonded to 1 Ir of the surface. It donates 1 hydrogen bond.", "bonds_to_the_surface": {"adsorbate S (which had bonds to 1 C and 1 H) to surface Ir": {"ang": [2.33], "bond_index_ICOBI": [0.5]}}, "hydrogen_bonds_ang": [{"adsorbate S–H···O": 2.22}], "height_of_its_lowest_S_over_the_outermost_O_ang": 1.18, "its_most_changed_bonds_free_and_adsorbed_ang": {"S–C": [[1.82, 1.836]], "S–H": [[1.343, 1.354]]}, "angles_free_and_adsorbed_deg": {"at its bonded S": [[96.6], [95.8]]}, "largest_move_in_the_slab_but_for_H_ang": {"Ir": 0.15}, "shortest_distance_to_its_periodic_images_ang": 5.22}, "parts_of_the_energy_eV": {"straining_the_slab": 0.16, "straining_the_adsorbate": 0.08, "between_its_periodic_images_without_the_slab": -0.01, "joining_the_two_in_those_shapes": -2.28}, "rVV10's_term_within_the_whole_eV": -0.62, "bader_charges_e": {"net_on_the_adsorbate's_atoms": 0.29, "at_its_closest_bonds_before_and_after": {"adsorbate S (which had bonds to 1 C and 1 H)": [0.0, 0.11], "surface Ir": [-0.06, 0.01]}}, "dipole_of_the_free_adsorbate_debye": 1.87, "work_function_clean_and_covered_eV": [5.76, 4.63], "d_band_centre_of_the_clean_site_from_the_fermi_level_eV": {"Ir": -2.27}, "structure": {"about": "In Å, from the slab's nearest atom, with z along the outward normal.", "cell_ang": [[10.844, 0.0, 0.0], [-5.422, 9.391, 0.0], [0.0, 0.0, 29.0]], "adsorbate": ["C 4.81 2.44 2.62", "C 3.57 3.31 2.80", "C 2.33 2.65 2.21", "C 1.13 3.58 2.20", "S -0.28 3.03 1.16", "H 4.69 1.46 3.08", "H 5.01 2.27 1.55", "H 5.70 2.91 3.05", "H 3.73 4.27 2.29", "H 3.41 3.53 3.86", "H 2.55 2.33 1.19", "H 2.08 1.73 2.76", "H 1.39 4.56 1.81", "H 0.69 3.70 3.19", "H -0.13 1.71 1.42"], "nearest_atoms_of_the_slab": ["O 0.00 0.00 0.00", "O 2.73 4.72 -0.04", "Ir 0.01 3.12 -1.15", "Ir 2.73 3.07 -1.24", "O 5.42 0.00 0.00", "Ir 5.42 3.13 -1.30", "Ir -1.42 0.80 -1.24", "Ir 1.42 0.80 -1.24", "O -2.72 4.70 -0.03", "Ir 1.30 5.53 -1.23", "Ir 4.02 0.81 -1.23", "Ir -2.73 3.06 -1.23", "Ir -1.30 5.53 -1.22", "Ir 6.83 0.81 -1.23", "Ir 4.14 5.52 -1.23"]}}, "as_the_other_functionals_relaxed_it": {"rev-vdW-DF2": {"lattice_longer_by_percent": 0.6, "bond_from_its_S_to_Ir_ang": 2.36}, "vdW-DF2": {"lattice_longer_by_percent": 4.0, "binding": "Its S is bonded to 1 Ir of the surface.", "bond_from_its_S_to_Ir_ang": 2.46}}, "orbital_levels_from_the_vacuum_eV": {"about": "An empty level within 1.2 eV of the vacuum is left out.", "r²SCAN+rVV10": {"free_adsorbate": {"highest_filled": -5.72}}}, "runs_below": "They are those on the slab with its adsorbate, and any that ran out of memory. The references' had like inputs, and are left out with their warnings. The first steps were stopped after six on purpose, which the DFT code can call a failure.", "run_times": ["relaxations with a learned potential, and not DFT (83 atoms): 35 s on one shared H100.", "search for poses with the learned potential PET-MAD-S 1.6.0 and D3 (83 atoms): 1,669 s on 16 vCPUs (AMD EPYC).", "r²SCAN+rVV10 first steps from several poses in the DFT code, 3 runs (83 atoms): 351 to 3,800 s each on 8 vCPUs (AMD EPYC, Intel Xeon).", "r²SCAN+rVV10 relaxation, 4 runs (83 atoms): 97 to 582 s each on 8 vCPUs (AMD EPYC).", "r²SCAN+rVV10 single point, 4 runs (83 atoms): 380 to 1,414 s each on 8 vCPUs (AMD EPYC, Intel Xeon).", "rev-vdW-DF2 relaxation (83 atoms): 1,346 s on 8 vCPUs (Intel Xeon).", "rev-vdW-DF2 single point (83 atoms): 223 s on 8 vCPUs (Intel Xeon).", "vdW-DF2 relaxation (83 atoms): 2,032 s on 8 vCPUs (Intel Xeon).", "vdW-DF2 single point (83 atoms): 131 s on 16 vCPUs (Intel Xeon)."]}